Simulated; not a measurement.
{"formula": "MnHCl3", "space_group": "P-1", "property": "relaxed structure and formation energy", "method": {"name": "r²SCAN+U+rVV10 (U = 1.7 eV on Mn)", "program": "dft", "known_error": "On molecular and organic crystals with hydrogen in our tests, none with a Hubbard U, it put 14 formation energies 0.1 eV per atom below their measured enthalpies, and made volumes 5% too small, on average. Its competing phases and elements may have used any of our builds. Put on one zero, their energies agreed within 0.13 meV per atom in nine of ten, but about one magnetic run in fifty ended in another state."}, "notes": ["A learned potential took the relaxation's first steps, and DFT finished it. No distortion of lower symmetry was looked for, except any that an order of spins or orbitals brings, so the crystal may be unstable against one.", "The hull is built from a list of measured and predicted phases of these elements, in the same method. Most of those were relaxed by a learned potential and then loosely by DFT, which in a few left the potential's cell as it was.", "The energies of the metals with a U, and of O₂, F₂ and Cl₂, each have a shift that is fitted to measured formation enthalpies.", "The formation energy leaves out zero-point energy, which matters with so much hydrogen.", "A label such as Cl1 counts that element's sites, in the structure's order.", "The formation energy is relative to Mn's fitted energy, H₂ molecules and Cl₂'s fitted energy.", "Its gap is called direct or indirect in the zone of the magnetic cell, which is twice as large as the crystal's primitive cell and folds its bands.", "In our tests on five chlorides and bromides, the gap in r²SCAN with a U was up to 1.5 eV too narrow.", "r²SCAN+U+rVV10 can choose the wrong magnetic order, or give one to a crystal that really has none."], "caution": "Some of these results are doubtful; see the notes after them.", "structure": {"cell": {"a": 3.663, "b": 7.065, "c": 8.661, "alpha": 71.65, "beta": 87.46, "gamma": 76.67}, "sites": [["Mn", "2i", 0.182, 0.1903, 0.3327], ["H", "2i", 0.2963, 0.3532, 0.9183], ["Cl", "2i", 0.1368, 0.2139, 1.0197], ["Cl", "2i", 0.1996, 0.0809, 0.6412], ["Cl", "2i", 0.4309, 0.5562, 0.7053]], "relaxed_in": "r²SCAN+U+rVV10 (U = 1.7 eV on Mn)", "before_relaxation": {"source": "a calculated one from the Alexandria database", "space_group": "P-1", "cell": {"a": 3.716, "b": 8.911, "c": 9.119, "alpha": 61.57, "beta": 89.92, "gamma": 85.58}, "sites": [["Mn", "2i", 0.2183, 0.164, 0.3137], ["H", "2i", 0.2618, 0.3694, 0.9107], ["Cl", "2i", 0.1999, 0.2059, 0.9994], ["Cl", "2i", 0.2391, 0.0585, 0.6269], ["Cl", "2i", 0.3196, 0.6282, 0.7505]]}}, "values": {"formation_energy_eV_per_atom": -1.185, "energy_above_hull_meV_per_atom": 26, "band_gap_eV": 3.96, "gap_is_direct": true, "least_direct_gap_eV": 3.96, "density_g_per_cm3": 2.6, "volume_Å3_per_atom": 20.69, "magnetic_order": "antiferromagnetic", "kind_of_order_is_decided_in_this_method": true, "net_moment_μB_per_formula_unit": 0.0, "dimensions_of_bonding": 1, "is_polar": false, "nearest_neighbours_Å": {"H–Cl": 1.33, "Mn–Cl": 2.47}, "neighbours": {"Mn": "6 Cl at 2.47 to 2.67 Å [MnCl₆ octahedron, angles 81 to 97°]", "H": "1 Cl at 1.33 Å, facing 1 Cl at 2.07 Å (Cl–H···Cl 161°)", "Cl1": "1 H at 1.33 Å and 1 Mn at 2.67 Å", "Cl2": "3 Mn (1 at 2.54 and 2 at 2.57 Å)", "Cl3": "1 H at 2.07 Å (bonded to another atom) and 2 Mn at 2.47 and 2.49 Å (Mn–Cl–Mn 95°)"}, "shortest_distances_of_other_pairs_Å": {"Mn–Mn": 3.66}, "lowest_mixture_of_other_formulas": [{"formula": "MnCl2", "space_group": "R-3m", "share_of_atoms": 0.6, "formation_energy_eV_per_atom": -1.635, "structure_is_from": "the Materials Project"}, {"formula": "HCl", "space_group": "Cmc2_1", "share_of_atoms": 0.4, "formation_energy_eV_per_atom": -0.576, "structure_is_from": "the Materials Project"}], "energy_above_that_mixture_meV_per_atom": 26}, "notes_on_the_results": {"notes": ["The crystal's relaxation moved far from the starting structure.", "Through its 6 Cl, Mn shares edges with 4 Mn.", "The strongest bonds, judged by their lengths, form chains, and the shortest contact between those is H–Cl at 2.07 Å. Between atoms other than H it is Cl–Cl at 3.35 Å.", "Occupations of the d shells' natural orbitals, out of 1 for each spin, with U = 1.7 eV on Mn: Mn, majority 1.00 × 5 and minority 0.10, 0.08, 0.02 × 3."]}, "run_times": {"relaxation_and_ground_state": ["The learned potential PET-OMat, first guess at the structure, which DFT may not use (10 atoms): 14 s on 4 vCPUs (AMD EPYC).", "r²SCAN+U+rVV10 single point, 25 runs (spin-polarised): from 5 s (10 atoms, 36 k-points, light settings) to 24 s (20 atoms, 48 k-points, light settings) on 4 vCPUs, summing to 4.6 min.", "r²SCAN+U+rVV10 single point, 3 runs (spin-polarised, light settings): from 3 s (10 atoms, 64 k-points) to 5 s (20 atoms, 18 k-points) on 16 vCPUs, summing to 12 s.", "r²SCAN+U+rVV10 single point, 2 runs (spin-polarised, light settings): 3 s (20 atoms, 42 k-points) and 3 s (40 atoms, 16 k-points) on one H100 GPU.", "r²SCAN+U+rVV10 relaxation, 4 runs (spin-polarised): from 14 s (10 atoms, 48 k-points, 2 steps) to 34 s (20 atoms, 112 k-points, 2 steps) on 16 vCPUs (AMD EPYC), summing to 87 s.", "r²SCAN+U+rVV10 relaxation (10 atoms, 200 k-points, spin-polarised, 2 steps): 3 s on one H100 GPU.", "r²SCAN+U+rVV10 single point with band energies (20 atoms, 112 k-points, bands at 104 k-points, spin-polarised): 4 s on one H100 GPU.", "r²SCAN+U+rVV10 single point with band energies (20 atoms, 112 k-points, bands at 32 k-points, spin-polarised): 15 s on 16 vCPUs (AMD EPYC).", "Together these used 50 vCPU-minutes and 13 s of an H100."]}}